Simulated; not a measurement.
{"formula": "Ca2AuIn8", "space_group": "P4/mmm", "property": "optical response and colour of a metal", "method": {"name": "r²SCAN", "program": "dft", "known_error": "In our tests on 21 metals, its reflectance near 633 nm missed the measured one by 4 percentage points in the median, but by 19 to 28 in copper, TiN and AuAl₂, and in an earlier test by 38 in VN."}, "notes": ["The spectrum is that of independent particles, without local fields or spin–orbit coupling. The free electrons' damping isn't calculated, but taken as 0.1 eV. The transitions between bands are smeared by 0.1 eV, and their lifetimes, which would smooth peaks and dips, are left out.", "A reflectance is a flat surface's at normal incidence, and the colour is that of its mirror reflection in daylight. They and ε are means over polarisations. The film is free-standing and has that mean ε, and the sunlight is AM1.5G. The sphere is far smaller than the wavelength, and a value for a range is a mean over photon energy.", "The lowest plasmon is taken as the first energy at which ε₁ rises through zero with an ε₂ under 2, or under 5 if that zero is sharp. The strongest peak of energy loss can lie far higher. Over 8 eV ε₁ often grazes zero, so the plasmon can be many eV wide, and another zero could have counted. Its energy hasn't been tested against measurement."], "values": {"unscreened_plasma_energy_of_free_electrons_eV": 5.67, "least_unscreened_plasma_energy_over_polarisations_eV": 4.91, "polarisation_of_plasmon_and_onset": "across c", "lowest_plasmon_eV": 11.49, "interband_onset_eV": null, "reflectance_percent": {"450 nm": 74, "550 nm": 75, "633 nm": 78, "650 nm": 78}, "permittivity_at_633_nm": {"ε1": -22, "ε2": 20}, "interband_ε2": {"0.5 eV": 103, "0.75 eV": 90, "1 eV": 53, "1.25 eV": 45, "1.5 eV": 39, "2 eV": 18, "3 eV": 8.5, "5 eV": 3.4}, "plasmonic_quality_−ε1/ε2_at_633_nm": 1.1, "colour_CIELAB": {"L*": 90, "a*": 1, "b*": 1, "C*": 2}, "sunlight_absorbed_by_an_opaque_piece_percent": 22, "daylight_through_a_10_nm_film_percent": 20, "width_of_hyperbolic_range_eV": 0.0, "absorption_of_a_small_sphere_in_water_um2_per_um3": {"400 to 700 nm": 12, "700 to 1350 nm": 2.4}, "mean_interband_ε2_from_800_to_2500_nm": 63}, "structure": {"cell": {"a": 4.772, "c": 12.163}, "sites": [["Ca", "2g", 0, 0, 0.3129], ["Au", "1a", 0, 0, 0], ["In", "2e", 0, 0.5, 0.5], ["In", "2h", 0.5, 0.5, 0.3069], ["In", "4i", 0, 0.5, 0.1304]], "relaxed_in": "r²SCAN", "starting_structure": "a calculated one from the Alexandria database"}, "ground_state": {"method": "r²SCAN", "program": "dft", "energy_above_hull_meV_per_atom": 35, "magnetic_order": "none"}, "notes_on_the_results": {"notes": ["The free electrons' plasma energy is 5.67 eV (6.0 across c and 4.9 along c). The plasmon is given for light polarised across c, where the crystal conducts best. With the transitions between bands, the lowest plasmon lies at 11.49 eV, where that polarisation's ε₁ rises through zero and ε₂, with the free electrons' part, is 0.30.", "For light polarised across c, the ε₂ of the transitions between bands is already over 1 at 0.3 eV, the lowest energy that is looked at, so no onset is given. A clear window, in which it stays under 1 just above the plasmon, is looked for only where the plasmon lies under 5 eV.", "The absorption of a small sphere of it in water has no strong, clear peak between 0.5 and 5 eV, but rises to 134 μm² per μm³ by 5 eV. The sphere's plasmon needs ε₁ near −3.5 and a small ε₂."]}, "run_times": {"this_property": ["r²SCAN single point with independent-particle optics (11 atoms, 256 k-points, 128-point k-mesh for the optics, 161 bands, k·p interpolation between the k-points): 1.9 min on 4 vCPUs (AMD EPYC)."]}}